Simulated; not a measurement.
{"formula": "SrSbS2F", "space_group": "P-1", "property": "point defect", "of": {"defect": "Sb vacancy", "site": ["Sb", "2i", 0.2735, 0.5975, 0.6318]}, "method": {"name": "r²SCAN+rVV10 supercell at one k-point, searched from several starting structures in PBEsol, corrected for its size, and set against HSE06's band edges", "program": "VASP 6.6.1, with our DFT code for the band edges and the permittivity, and pydefect 0.10.1 for the correction"}, "notes": ["Charges from +3 to −3 were calculated, in a supercell of 80 atoms whose images lie 11.7 Å apart. There, at one mean-value k-point, away from Γ, VASP relaxed 45 defect structures with PBEsol, and then, with r²SCAN+rVV10, the best at each charge that the defect held. A relaxation stops, often at its first step in the second functional, once it is predicted to gain under 4 meV more in the first or 8 meV in the second, and that gain is counted. One that runs out of steps may have up to 50 meV left. The size correction (after Kumagai and Oba) uses a static permittivity of 10.0 to 14.3 by axis. Of two sites it is on the one that is lowest at a charge of −3, by 0.10 eV in PBEsol. Its other charges were started only there, and on another site its levels may differ.", "At a charge of −1 or above, the vacancy's holes can bond the anions around it in many ways. So further starting structures brought those anions together, or moved one towards the empty site. The most promising new structures, if any, were also relaxed in r²SCAN+rVV10, and count where it finds them clearly lower. A still lower one isn't ruled out.", "F₂ is taken as no richer than at 1000 K and 1 bar, and all else is at 0 K.", "Only the nearest neighbours are listed, so longer bonds may be left out.", "The remaining notes are on the crystal's structure and ground state.", "The gap in r²SCAN+rVV10 is typically 20 to 30% too narrow, by our tests."], "caution": "Some of these results are doubtful; see the notes after them.", "structure": {"cell": {"a": 5.785, "b": 5.857, "c": 13.34, "alpha": 85.58, "beta": 86.12, "gamma": 89.84}, "sites": [["Sr", "2i", 0.2318, 0.4792, 0.106], ["Sr", "2i", 0.2682, 0.0162, 0.8939], ["Sb", "2i", 0.2295, 0.9635, 0.3688], ["Sb", "2i", 0.2735, 0.5975, 0.6318], ["S", "2i", 0.1599, 0.3813, 0.3772], ["S", "2i", 0.2186, 0.9615, 0.1909], ["S", "2i", 0.2809, 0.5278, 0.8093], ["S", "2i", 0.335, 0.0203, 0.6291], ["F", "2i", 0.0001, 0.2489, 0.9993], ["F", "2i", 0.5, 0.2516, 0.9992]], "relaxed_in": "r²SCAN+rVV10", "starting_structure": "a calculated one from the Open Quantum Materials Database"}, "values": {"host_band_gap_eV": 2.06, "stable_charges": null, "transition_levels": null, "formation_energy_with_fermi_level_at_valence_band_top_eV": {"+2": null, "+1": -0.04, "-1": 1.9}, "formation_energy_with_fermi_level_in_mid_gap_eV": null, "growth_for_these_energies": {"favours_the_defect": "most", "chemical_potentials_from_elements_at_0_K_eV": {"Sb": -1.08}, "in_equilibrium_with": ["elemental S", "solid SrF₂ from the Materials Project", "solid SrS from the Materials Project"]}, "opposite_growth": {"chemical_potentials_from_elements_at_0_K_eV": {"Sb": 0.0}, "in_equilibrium_with": ["elemental Sb"], "adds_to_formation_energy_eV": 1.08}}, "ground_state": {"method": "r²SCAN+rVV10", "program": "our DFT code", "energy_above_hull_meV_per_atom": 0, "magnetic_order": "none"}, "notes_on_the_results": {"notes": ["Aligned by the mean electrostatic potential, HSE06's valence-band top lies 0.31 eV below r²SCAN+rVV10's, and its conduction-band bottom 0.16 eV above r²SCAN+rVV10's, whose gap is 1.59 eV with the supercell's settings. These values leave out spin–orbit coupling, which hardly changes the ground state's gap. Unless it is said below, a deep level stays put while those edges move, so its depth changes by that edge's shift.", "The charges' crossing (+1/−1) lies 0.97 eV above the valence-band top.", "At a charge of −1, one S atom nearby moves 1.2 Å towards the site, and then has 1 S at 2.07 Å and 1 Sb at 2.52 Å. At a charge of +1, one S atom nearby moves 1.9 Å towards the site, and then has 2 S at 2.06 to 2.09 Å. At a charge of +3, one S atom nearby moves 2.8 Å, into the empty site, and then has 2 S at 2.03 Å, while one other S atom moves 1.9 Å. At a charge of 0 the defect has the localised hole. 49% of its orbital is on one S, with 39% on another S nearby. The first S's 4 bonds to Sr, of 3.02 to 3.54 Å, lengthen by between 0.13 and 0.24 Å. The S moves 0.31 Å relative to those neighbours.", "At a charge of −3 it or the atoms near it can rearrange, but the best such structure that was found misses being stable by 0.41 eV where it comes nearest: one S atom nearby moves 1.2 Å towards the site, and then has 1 S at 2.08 Å and 1 Sb at 2.52 Å, while one other S atom moves 0.7 Å away from the site.", "The following capture's numbers are only for information, and aren't settled, since the energy of one of its two charges isn't. At a charge of 0 the defect can capture an electron from the conduction-band bottom, which frees 0.94 eV. The atoms then move, by 4.5 amu^½ Å in mass-weighted distance, and give 0.56 eV to phonons, so the emission peaks at 0.38 eV. Of that relaxation, 0.15 eV is the correction for the cell's size, mostly for the ions' polarisation beyond it. The motion and its forces are only those within the cell. By the forces that set off that motion, the phonons' mean energy is 36 meV, and so the Huang–Rhys factor is 15. That makes the band 0.33 eV wide at half its height in the cold, and 0.43 eV at 300 K. The two states' parabolas cross 0.07 eV up, which is the classical barrier to capture without light. Any error in HSE06's gap passes into these energies.", "These further numbers aren't settled. A state at a charge of +2 isn't counted, since this method can't put a further, loosely held hole on the same footing as the trapped first one. If it is counted, then by r²SCAN+rVV10's own states, at +3, +2, +1, 0, −1 and −3, without the trapped one, (+3/+2) lies 0.02 eV above the valence-band top, and (+2/+1) lies 0.03 eV above the valence-band top.", "At a charge of +3, but for the move of the valence-band top to HSE06's, holes are bound hardly more deeply than in the perfect crystal, if at all, and may lie on the host. So that charge isn't counted. Whether a charge more positive than +2 is stable isn't known, since that turns on an energy that this method can't give. Whether a charge more negative than +2 is stable isn't known, since that turns on an energy that this method can't give.", "These numbers aren't settled, and are only for information. The charges that came out stable are +3, +1, 0 and −1. With the Fermi level at the valence-band top, the formation energy came out at −0.08 eV at a charge of +3, 1.73 eV or less at +2, 0.77 eV at 0 and 6.42 eV at −3. A bound isn't a run's energy, but that of the next charge with a weakly bound carrier added. A localised carrier's energy is from an orbital of the distorted cell without it, and moves with its band edge from r²SCAN to HSE06. Counted from the valence-band top, the runs put the level (+3/+1) at 0.02 eV, the level (+1/0) at 0.81 eV and the level (0/−1) at 1.12 eV. In mid-gap the formation energy came out at 0.77 eV."], "on_the_method": {"known_error": "This sort of defect wasn't checked systematically, but donors' levels deeper than 0.1 eV were 0.4 eV from measured ones on average, and anion vacancies' 0.6 eV; formation energies were 0.5 eV off for Schottky and Frenkel pairs, nearly all in halides, and a like calculation of neutral oxygen vacancies was 0.8 eV off."}}, "run_times": {"this_property": ["Our DFT code, r²SCAN single point (20 atoms, 24 k-points): 19 s on 4 vCPUs (AMD EPYC).", "Our DFT code, r²SCAN single point (20 atoms, 100 k-points): 16 s on 16 vCPUs (AMD EPYC).", "Our DFT code, r²SCAN single point with band energies, 3 runs (20 atoms, 24 k-points): from 8 s (bands at 15 k-points) to 13 s (bands at 70 k-points) on 16 vCPUs (AMD EPYC), summing to 33 s.", "Our DFT code, HSE06 single point with band energies (20 atoms, 24 k-points, bands at 3 k-points): 2.0 min on 32 vCPUs (Intel Xeon).", "Our DFT code, r²SCAN single point with band energies (20 atoms, 50 k-points, bands at 4 k-points): 13 s on 16 vCPUs (Intel Xeon).", "Our DFT code, r²SCAN DFPT Γ-point phonons, permittivity and Born charges with their ground state (20 atoms, 36 k-points, further k-points of its own for the field's response): 4.0 min on 16 vCPUs (Intel Xeon).", "pydefect, finite-size charge corrections, 52 runs: 2 to 6 s each on 4 vCPUs, summing to 2.4 min.", "Its runs, timed or not, include those on the perfect crystal, and any on an element, but not those behind its hull of competing phases."]}}